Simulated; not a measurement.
{"formula": "YCrO3", "space_group": "R-3c", "property": "band gap", "method": {"name": "HSE06, without phonons or spin–orbit coupling", "program": "dft", "known_error": "In our tests on 44 magnetic insulators of 3d metals, HSE06 missed the measured gap, mostly an edge of absorption, by 0.7 eV on average, and was usually too wide."}, "notes": ["Excitations within a partly filled d shell can absorb light far below this gap.", "Coordinates of k are in the reciprocal axes of the conventional cell.", "The remaining notes are on the crystal's structure and ground state.", "r²SCAN+U can choose the wrong magnetic order, or give one to a crystal that really has none."], "caution": "The crystal's structure or ground state is in some doubt; see the notes after the results.", "structure": {"cell": {"a": 5.439, "c": 12.804}, "sites": [["Y", "6a", 0, 0, 0.25], ["Cr", "6b", 0, 0, 0], ["O", "18e", 0.4071, 0, 0.25]], "relaxed_in": "r²SCAN+U (U = 1 eV on Cr)", "starting_structure": "a calculated one from the Open Quantum Materials Database"}, "values": {"band_gap_eV": 4.55, "gap_type": "indirect", "valence_top_at": "zone-boundary point k = (0, 0.5, 1)", "conduction_bottom_at": "Γ", "least_direct_gap_eV": 4.6, "least_direct_gap_at": "zone-boundary point k = (0, 0.5, 1)", "sizes_of_the_largest_moments_within_atomic_spheres_μB": {"Cr": 2.4}}, "measured": ["Measured on YCrO3 (orthorhombic perovskite, Pnma): ordered moment 3 μB (for Cr, neutron diffraction).", "Measured on YCrO3 (orthorhombic perovskite, Pnma): ordered moment 2.45 μB (for Cr, 12 K, neutron powder diffraction)."], "ground_state": {"method": "r²SCAN+U", "program": "dft", "energy_above_hull_meV_per_atom": 60, "band_gap_eV": 3.08, "magnetic_order": "antiferromagnetic"}, "notes_on_the_results": {"notes": ["The remaining notes are on the crystal's structure and ground state.", "The crystal lies 60 meV per atom above another structure of this formula, one from the Materials Project in space group Pnma."]}, "run_times": {"this_property": ["HSE06 single point (10 atoms, 4×4×4 k-mesh, spin-polarised): 9 s on 16 vCPUs (AMD EPYC)."]}}